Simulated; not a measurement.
{"material": "amorphous SiO₂/largely crystalline HfO₂ with an oxide layer of 75% Tb and 25% Mg", "family": "dipole layers between amorphous silica and largely crystalline hafnia", "design": {"dopant": "Tb", "codopant": "Mg", "share": 25}, "added_cations_1e14_per_cm2": {"Mg": 1.81, "Tb": 5.44}, "method": "Learned potentials made this structure. NEP89 quenched the two films, and PET-MAD relaxed them, and then, with every mass set to 25 u, melted the middle of the stack at 5000 K, held it at 3200 K for 4.5 ps, cooled it to 1400 K in 9 ps and then to 100 K, and relaxed it. r²SCAN in our DFT code at 500 eV (PAW, Γ point, dipole correction) then relaxed it for up to 12 steps, towards 0.12 eV/Å. Atoms tagged 0 stayed where the potentials put them, and those tagged 2 moved as one body. The undoped stacks' and crystalline oxides' values were calculated beforehand in our DFT code, with the same PAW files. A threshold shift is the vacuum step of a blank, which is the same stack with a layer of HfO₂, less this stack's. The learned potential is poor for open 4f shells, so it melted Y in place of Tb, and only the DFT relaxation tells the two apart. There Tb is trivalent, with its 4f electrons held in the core, so their levels are left out of the gap.", "check_against_measurements": "This method missed its check: for six elements, differences between mean shifts were 0.32 V off, where 0.25 was allowed and predicting no change gives 0.44. That supports a large change's direction, and not its size. The other quantities are unchecked. No measured shift was compared for Tb.", "limits": "There is no silicon channel, gate metal or fixed charge, and the layer was put at the interface by hand. The potentials have no explicit long-range electrostatics. PET-MAD's energies favour large dipoles more than r²SCAN's do, so it probably exaggerates differences between layers. The slab's free faces can set its gap. The melt's height is fixed by an assumed volume for each oxide, which the added thickness mostly repeats.", "note": "This is one small glass. Its step scatters from glass to glass by 0.6 to 1.2 V, depending on the layer, so only the mean of many is a prediction. A state's shares are as our DFT code divides it among the atoms, and another division would give other shares.", "caution": "Some of these results are doubtful; see the notes after them.", "zero_of_the_shifts": "The blank only adds HfO₂ to HfO₂, which should shift nothing, yet its vacuum step lies 0.26 ± 0.05 V from that of the stack with no layer, for an unknown cause. So the zero of these shifts is unsure by about that much, and those from the blank were mostly more negative than the measured ones.", "threshold_shift_of_all_cells_V": {"mean": -0.389, "standard_error": 0.071, "cells": 128, "mean_from_the_stack_with_no_layer": -0.124}, "r2SCAN": {"vacuum_step_hafnia_less_silica_eV": -1.47, "slab_gap_eV": 4.334, "highest_filled_state_shares": {"O": 0.95, "Si": 0.03, "Hf": 0.0, "Tb": 0.02, "Mg": 0.0}, "lowest_empty_state_shares": {"O": 0.53, "Si": 0.03, "Hf": 0.18, "Tb": 0.25, "Mg": 0.01}, "threshold_shift_V": 0.495, "largest_force_left_eV_per_angstrom": 0.068, "dopants": {"Mg": {"effective_coordination_number": 4.65, "oxygen_bond_angstrom": 2.052, "share_of_its_oxygens_on_Si": 0.2, "share_of_its_oxygens_on_Hf": 0.9}, "Tb": {"effective_coordination_number": 4.74, "oxygen_bond_angstrom": 2.259, "share_of_its_oxygens_on_Si": 0.42, "share_of_its_oxygens_on_Hf": 0.62}}, "Si_O_Si_bridges": 43, "oxygens_on_one_Si": 10, "O_O_bonds": 0}, "structure_from_the_learned_potentials": {"cell_angstrom": [10.5, 10.5, 29.0], "elements": "O O O O O O Si O Si Si Si O O O O O Si Si Si O O O O O O Si Si Si O O O Si O O O O Si O O O O Si O O O O Si Si O O Si Si O O Si O O O O O Si Si Si Si O O O Si O O O Si O O Hf O O Hf O Hf O O O Hf O Hf O O O O Hf O Hf Hf Hf Hf O O O O O O Hf O O O Hf O Hf O O O O Hf O O Hf Hf O O O Hf O O Hf O Hf O O O Hf Hf O O O Hf Hf O O O O Hf O O O Tb Tb Tb O O O O Mg O O Mg O Tb O Tb O Tb O", "tags": "1011100110110100010100100110001000010111100100001000111100111110010101012111221222212211122121112112112221111211222212122112211221112212211122211111111111111111111", "positions_angstrom": [[8.159, 2.695, 9.824], [5.072, 6.774, 6.469], [5.73, 5.904, 9.971], [10.309, 2.416, 11.395], [4.229, 9.638, 12.613], [7.881, 7.636, 6.132], [1.552, 8.604, 6.474], [5.412, 8.466, 10.549], [4.178, 5.408, 9.782], [4.148, 9.952, 6.307], [8.045, 0.026, 11.697], [3.344, 6.464, 10.719], [2.979, 3.093, 6.376], [4.052, 3.876, 10.252], [3.766, 5.393, 8.199], [9.77, 1.144, 8.563], [4.413, 2.364, 6.608], [5.513, 8.756, 12.14], [8.202, 1.289, 8.967], [5.356, 2.044, 11.643], [1.189, 4.68, 7.958], [5.832, 3.13, 6.3], [1.552, 10.264, 12.841], [2.469, 7.542, 7.339], [9.342, 5.638, 5.411], [1.776, 6.64, 11.177], [2.96, 9.735, 13.617], [9.357, 4.074, 5.857], [6.7, 7.83, 8.323], [0.802, 9.751, 7.338], [1.033, 6.687, 9.76], [0.252, 5.694, 8.819], [4.373, 0.968, 5.759], [9.897, 6.681, 7.818], [2.63, 5.498, 5.876], [7.733, 7.247, 10.797], [3.447, 0.871, 8.761], [7.774, 1.489, 12.508], [0.75, 9.969, 10.045], [6.391, 3.961, 13.05], [8.759, 4.266, 12.047], [7.42, 2.819, 6.579], [1.883, 1.278, 8.577], [2.893, 2.992, 12.336], [0.444, 3.66, 5.769], [4.423, 2.023, 8.196], [1.805, 4.212, 6.501], [0.62, 0.262, 8.577], [4.035, 3.079, 18.344], [3.784, 10.035, 7.899], [9.432, 7.019, 6.278], [6.34, 7.835, 6.746], [3.264, 0.243, 14.844], [9.878, 4.694, 9.738], [6.458, 7.404, 9.858], [1.507, 5.382, 12.142], [8.34, 2.939, 5.171], [7.462, 1.465, 7.513], [5.279, 4.936, 16.376], [3.528, 1.125, 10.371], [3.883, 2.527, 11.148], [9.336, 3.495, 10.702], [2.232, 4.281, 13.171], [3.541, 6.37, 6.924], [8.438, 3.956, 7.255], [7.792, 0.148, 10.073], [2.795, 9.296, 5.601], [6.352, 2.323, 12.833], [5.598, 9.187, 6.182], [1.203, 8.04, 11.815], [0.24, 7.899, 5.735], [0.627, 9.571, 11.614], [7.817, 3.116, 21.81], [1.274, 4.807, 19.796], [2.197, 6.635, 19.667], [3.466, 6.588, 18.045], [7.816, 10.117, 21.811], [3.978, 1.362, 22.308], [8.517, 6.814, 17.835], [1.313, 6.611, 23.403], [7.86, 1.364, 23.768], [10.345, 6.613, 22.009], [10.344, 3.113, 22.011], [7.803, 3.049, 19.732], [2.607, 4.862, 23.779], [1.313, 3.111, 23.403], [8.739, 0.081, 17.921], [3.723, 1.279, 20.189], [9.104, 1.389, 20.203], [7.86, 4.864, 23.766], [6.567, 3.111, 23.397], [3.641, 8.365, 20.11], [9.23, 4.862, 22.295], [2.443, 3.08, 19.668], [4.762, 8.38, 18.255], [10.326, 1.366, 18.564], [0.167, 1.362, 23.824], [1.251, 1.296, 19.987], [9.915, 0.947, 15.296], [5.421, 1.361, 23.829], [0.849, 10.13, 17.902], [6.641, 4.557, 19.118], [1.313, 10.111, 23.404], [0.166, 4.863, 23.825], [2.567, 6.615, 21.822], [6.504, 1.601, 19.79], [10.088, 8.335, 18.279], [8.991, 4.896, 20.083], [5.044, 1.128, 18.564], [10.343, 10.112, 22.012], [5.844, 2.013, 14.326], [1.08, 2.919, 18.058], [5.091, 10.112, 22.016], [6.567, 6.611, 23.397], [2.608, 1.365, 23.78], [5.42, 8.361, 23.828], [4.831, 5.011, 18.364], [9.23, 1.362, 22.296], [6.062, 1.519, 16.872], [2.565, 3.116, 21.82], [7.818, 6.616, 21.81], [7.692, 6.506, 19.649], [1.077, 8.433, 19.844], [2.608, 8.364, 23.777], [3.98, 8.362, 22.306], [8.756, 8.326, 19.96], [8.051, 1.036, 16.246], [5.42, 4.862, 23.828], [7.859, 8.363, 23.765], [5.397, 8.004, 16.362], [2.308, 10.063, 19.704], [6.548, 4.043, 15.108], [0.166, 8.361, 23.825], [5.091, 3.112, 22.016], [0.725, 6.706, 18.106], [6.567, 10.111, 23.398], [9.231, 8.362, 22.295], [3.589, 10.138, 18.073], [6.068, 9.755, 18.793], [5.859, 6.887, 19.069], [5.092, 6.611, 22.014], [3.978, 4.861, 22.307], [2.565, 10.118, 21.821], [3.746, 4.922, 20.158], [7.157, 10.012, 15.397], [9.84, 2.64, 13.531], [4.197, 6.812, 14.822], [7.312, 5.854, 12.377], [8.195, 3.006, 15.333], [9.831, 8.526, 16.231], [2.605, 8.34, 14.407], [9.556, 9.955, 12.045], [7.697, 10.287, 19.776], [8.916, 2.859, 18.046], [7.332, 5.915, 14.684], [5.23, 0.457, 15.309], [1.05, 3.697, 14.087], [7.612, 7.863, 15.913], [5.568, 7.422, 13.082], [0.874, 9.928, 15.634], [3.391, 5.067, 13.977], [10.32, 4.728, 18.185], [6.896, 9.605, 12.367]]}, "structure_after_r2SCAN": {"cell_angstrom": [10.5, 10.5, 29.0], "elements": "O O O O O O Si O Si Si Si O O O O O Si Si Si O O O O O O Si Si Si O O O Si O O O O Si O O O O Si O O O O Si Si O O Si Si O O Si O O O O O Si Si Si Si O O O Si O O O Si O O Hf O O Hf O Hf O O O Hf O Hf O O O O Hf O Hf Hf Hf Hf O O O O O O Hf O O O Hf O Hf O O O O Hf O O Hf Hf O O O Hf O O Hf O Hf O O O Hf Hf O O O Hf Hf O O O O Hf O O O Tb Tb Tb O O O O Mg O O Mg O Tb O Tb O Tb O", "tags": "1011100110110100010100100110001000010111100100001000111100111110010101012111221222212211122121112112112221111211222212122112211221112212211122211111111111111111111", "positions_angstrom": [[8.167, 2.683, 9.828], [5.072, 6.774, 6.469], [5.786, 5.854, 9.937], [10.433, 2.353, 11.239], [4.403, 9.644, 12.56], [7.881, 7.636, 6.132], [1.552, 8.604, 6.474], [5.487, 8.397, 10.544], [4.221, 5.39, 9.764], [4.148, 9.952, 6.307], [8.137, -0.034, 11.631], [3.404, 6.462, 10.696], [2.979, 3.093, 6.376], [4.043, 3.863, 10.216], [3.766, 5.393, 8.199], [9.77, 1.144, 8.563], [4.413, 2.364, 6.608], [5.646, 8.693, 12.121], [8.202, 1.289, 8.967], [5.476, 2.016, 11.381], [1.189, 4.68, 7.958], [5.832, 3.13, 6.3], [1.669, 10.235, 12.726], [2.469, 7.542, 7.339], [9.342, 5.638, 5.411], [1.837, 6.594, 11.154], [3.09, 9.717, 13.495], [9.357, 4.074, 5.857], [6.7, 7.83, 8.323], [0.802, 9.751, 7.338], [1.064, 6.655, 9.757], [0.252, 5.694, 8.819], [4.373, 0.968, 5.759], [9.897, 6.681, 7.818], [2.63, 5.498, 5.876], [7.843, 7.214, 10.696], [3.447, 0.871, 8.761], [7.86, 1.44, 12.377], [0.794, 9.908, 9.993], [6.459, 3.934, 12.812], [8.921, 4.173, 12.024], [7.42, 2.819, 6.579], [1.883, 1.278, 8.577], [2.984, 2.891, 12.302], [0.444, 3.66, 5.769], [4.423, 2.023, 8.196], [1.805, 4.212, 6.501], [0.62, 0.262, 8.577], [4.123, 3.123, 18.009], [3.784, 10.035, 7.899], [9.432, 7.019, 6.278], [6.34, 7.835, 6.746], [3.355, 0.238, 14.709], [9.857, 4.689, 9.698], [6.519, 7.347, 9.833], [1.585, 5.303, 12.08], [8.34, 2.939, 5.171], [7.462, 1.465, 7.513], [5.346, 4.976, 16.089], [3.525, 1.071, 10.366], [3.945, 2.488, 11.075], [9.42, 3.439, 10.635], [2.349, 4.211, 13.102], [3.541, 6.37, 6.924], [8.438, 3.956, 7.255], [7.835, 0.095, 10.022], [2.795, 9.296, 5.601], [6.443, 2.302, 12.594], [5.598, 9.187, 6.182], [1.236, 7.982, 11.8], [0.24, 7.899, 5.735], [0.704, 9.519, 11.553], [7.887, 3.148, 21.443], [1.358, 4.849, 19.403], [2.284, 6.677, 19.288], [3.577, 6.64, 17.65], [7.887, 10.15, 21.444], [4.048, 1.395, 21.94], [8.62, 6.831, 17.503], [1.383, 6.644, 23.035], [7.931, 1.397, 23.4], [10.415, 6.646, 21.641], [10.414, 3.146, 21.643], [7.907, 3.079, 19.363], [2.678, 4.894, 23.411], [1.384, 3.144, 23.036], [8.868, 0.032, 17.648], [3.802, 1.311, 19.827], [9.203, 1.441, 19.841], [7.93, 4.896, 23.398], [6.638, 3.143, 23.03], [3.718, 8.395, 19.752], [9.301, 4.895, 21.928], [2.517, 3.119, 19.298], [4.892, 8.434, 17.958], [10.436, 1.391, 18.208], [0.237, 1.394, 23.456], [1.34, 1.337, 19.635], [10.048, 0.971, 15.143], [5.491, 1.393, 23.461], [0.97, 10.142, 17.612], [6.761, 4.596, 18.727], [1.384, 10.143, 23.036], [0.236, 4.895, 23.457], [2.637, 6.648, 21.454], [6.585, 1.659, 19.448], [10.163, 8.367, 17.967], [9.095, 4.907, 19.711], [5.127, 1.188, 18.23], [10.413, 10.144, 21.645], [5.844, 2.001, 14.048], [1.172, 2.944, 17.695], [5.162, 10.144, 21.648], [6.637, 6.643, 23.029], [2.678, 1.398, 23.412], [5.49, 8.393, 23.461], [4.932, 5.06, 18.058], [9.301, 1.395, 21.928], [6.172, 1.645, 16.56], [2.636, 3.149, 21.453], [7.888, 6.648, 21.443], [7.784, 6.514, 19.304], [1.158, 8.457, 19.516], [2.678, 8.396, 23.41], [4.05, 8.394, 21.938], [8.845, 8.335, 19.632], [8.152, 1.04, 16.008], [5.49, 4.894, 23.461], [7.93, 8.396, 23.398], [5.574, 8.02, 16.115], [2.396, 10.094, 19.346], [6.58, 3.94, 14.884], [0.236, 8.393, 23.458], [5.162, 3.144, 21.648], [0.839, 6.762, 17.732], [6.638, 10.143, 23.03], [9.301, 8.394, 21.928], [3.704, 10.171, 17.725], [6.179, 9.826, 18.454], [5.937, 6.921, 18.813], [5.162, 6.643, 21.646], [4.048, 4.894, 21.94], [2.636, 10.15, 21.454], [3.811, 4.97, 19.799], [7.244, 10.048, 15.151], [9.986, 2.579, 13.414], [4.256, 6.749, 14.771], [7.5, 5.783, 12.28], [8.259, 2.939, 15.02], [9.93, 8.539, 15.915], [2.715, 8.323, 14.26], [9.645, 9.907, 12.006], [7.794, 10.338, 19.434], [8.989, 2.837, 17.658], [7.508, 5.783, 14.522], [5.337, 0.442, 15.052], [1.176, 3.673, 14.052], [7.736, 7.835, 15.568], [5.706, 7.385, 13.079], [1.01, 9.924, 15.383], [3.553, 4.986, 13.821], [10.403, 4.772, 17.783], [7.045, 9.508, 12.323]]}, "notes_on_the_results": {"known_limit": "Where our DFT code holds a lanthanide's 4f shell in the core, it uses pslibrary's PAW files with an added f projector. That projector was set by agreement with VASP, so a repeat in VASP isn't wholly independent. "}, "run_times": ["melt and quench of 2 cells with the learned potential PET-MAD, 64 runs (163 atoms): 2,876 to 5,284 s each on 4 vCPUs (AMD EPYC, Intel Xeon).", "r²SCAN relaxation in our DFT code, 128 runs (163 atoms): 132 to 1,214 s each on 16 vCPUs (AMD EPYC, Intel Xeon).", "HSE06 single point in our DFT code, 4 runs (163 atoms): 536 to 1,090 s each on 16 vCPUs (AMD EPYC, Intel Xeon)."]}